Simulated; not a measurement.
{"formula": "Cu2CdGeSeS3", "space_group": "Cm", "property": "vacancy", "of": {"defect": "Ge vacancy", "ends_as": "Cu on Ge's site beside a vacancy of Cu", "charge": 0}, "method": {"name": "r²SCAN supercell, relaxed in a fixed cell", "program": "dft", "known_error": "In 25 pure metals the vacancy's energy was 0.3 eV from the measured one on average and up to 1.1 eV off, and five vacancies other than O's in compounds with a gap were 0.2 to 1.1 eV too low; no alloy or metallic compound was checked, and of magnetic compounds only two oxides, whose O vacancies were 0.3 and 0.9 eV too high."}, "notes": ["It is in a supercell of 64 atoms that repeats every 11.1 Å.", "This functional tends to spread holes that may really be localised, with a distortion and a deep level, and no starting structure was made to localise a single one.", "Only the neutral defect was calculated, though in a crystal with a gap a charged one may cost less.", "The remaining notes are on the crystal's structure and ground state.", "r²SCAN puts Cu's and Ag's filled d levels too high, so such a compound's gap is typically 0.6 to 1.1 eV too narrow, and can close."], "caution": "Some of these results are doubtful; see the notes after them.", "structure": {"cell": {"a": 7.872, "b": 7.862, "c": 6.581, "beta": 126.17}, "sites": [["Cu", "4b", 0, 0.2353, 0], ["Cd", "2a", 0.4909, 0, 0.4775], ["Ge", "2a", 0.9838, 0, 0.4829], ["Se", "2a", 0.3571, 0, 0.762], ["S", "2a", 0.8914, 0, 0.7488], ["S", "4b", 0.3561, 0.2743, 0.2184]], "relaxed_in": "r²SCAN", "starting_structure": "a calculated one from the Open Quantum Materials Database"}, "values": {"formation_energy_with_its_atom_put_in_its_element_eV": 2.1, "the_same_with_no_atom_moved_eV": 3.82, "element_as": "Ge (space group Fd-3m)", "change_of_net_moment_muB": null}, "ground_state": {"method": "r²SCAN", "program": "dft", "energy_above_hull_meV_per_atom": 14, "magnetic_order": "none"}, "notes_on_the_results": {"notes": ["Relaxing moves the nearest atoms: 3 S by 0.01 Å outwards; 1 Se by 0.05 Å inwards. One Cu atom moves into the empty site and leaves its own, so the defect is an antisite beside a vacancy of Cu. The distances that shorten by 0.4 Å or more, to under 3.6 Å, are 1 Cu–S from 6.02 to 2.25 Å and 2 Cu–S from 4.59 to 2.26 Å.", "It has a moment of 1.16 μB. This cell's electrons don't divide between the spins in whole numbers, as a lone defect's would, so its moment is unsure. The crystal's gap in r²SCAN is 0.61 eV, and the vacancy leaves 4.0 holes in the valence band or near it. Electrons or holes crowd the band of so small a cell, and an estimate of that, 0.10 eV, has been taken off the energy.", "A learned potential (PET-OMat) gave DFT its first guess. It also pushed the atoms around this vacancy to look for other minima, and the lowest that it reached in that way led DFT to a higher form. Nine further starting structures for DFT had a new bond or two between the vacancy's anions, or one anion moved into the empty site. Those gave no clearly lower form. The potential also relaxed nearby atoms of other elements into the empty site. Only its lowest result was a further starting structure for DFT, with one Cu moved in from 4.0 Å away. That led to the lowest form. No run began with a new bond between the anions around the site that the Cu left, which might lower the form with the moved Cu. A form with the site still empty could persist behind a barrier, which wasn't calculated. Such a search can miss a still lower form. Also relaxed: the same site from its first guess, 1.16 eV higher (its largest move is Cd's 0.24 Å); the same site from a pushed guess, 1.48 eV higher (its largest move is Se's 0.78 Å and its shortest new contact is S–Se at 2.32 Å); the same site from a starting structure with bonded anions, 1.73 eV higher (its largest move is S's 0.89 Å and its shortest new contact is S–S at 2.16 Å); the same site from a starting structure with an anion in the empty site, 1.96 eV higher; the same site from a starting structure with an anion in the empty site, 2.04 eV higher; the same site from a starting structure with bonded anions, 2.13 eV higher; the same site from a starting structure with an anion in the empty site, 2.22 eV higher. Part of that comparison is only on the relaxation's coarser k-points.", "The crystal lies above a mixture that has elemental Ge, so Ge's chemical potential in it may be above the element's, which would raise the energy by as much."]}, "run_times": {"this_property": ["The learned potential PET-OMat, relaxations of a supercell with a vacancy (63 atoms, 1 defect position): 38 s on 16 vCPUs (AMD EPYC).", "r²SCAN relaxation in a fixed cell, 18 runs (63 atoms, 2×2×2 k-mesh): from 36 s (5 steps) to 2.3 min (14 steps) on 16 vCPUs, summing to 23 min.", "r²SCAN single point, 38 runs (63 atoms, spin-polarised): from 29 s to 11 min (both of those: 2×2×2 k-mesh) on 16 vCPUs, summing to 67 min.", "r²SCAN single point, 8 runs: from 10 s (8 atoms, 4×4×4 k-mesh) to 17 min (63 atoms, 2×2×2 k-mesh, spin-polarised) on 4 vCPUs (Intel Xeon), summing to 60 min.", "r²SCAN single point (63 atoms, 32 k-points, spin-polarised): 12 min on 16 vCPUs (Intel Xeon).", "r²SCAN relaxation in a fixed cell, 2 runs (2×2×2 k-mesh, 5 steps): 2.9 min (64 atoms) and 9.0 min (63 atoms) on 4 vCPUs (Intel Xeon).", "r²SCAN relaxation in a fixed cell (63 atoms, 2×2×2 k-mesh, spin-polarised, 4 steps): 5.4 min on 16 vCPUs (Intel Xeon).", "Together these used 33 vCPU-hours.", "Its runs, timed or not, include those on the perfect crystal, but not any shared ones behind its element's energy.", "Besides those, the learned potential PET-OMat, relaxations with an atom of another element moved into the empty site: 3 min on 16 vCPUs (Intel Xeon), for 64 vacancies at once."]}}